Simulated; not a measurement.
{"material": "amorphous Ta₅₂Ba₁₉Ti₁₇Ge₁₂ oxide", "nominal_atomic_percent": {"Ba": 6.19, "Ge": 3.91, "O": 67.43, "Ta": 16.94, "Ti": 5.54}, "how_its_cells_were_made": "The learned potential PET-MAD-S 1.6 cooled 6 melts of about 100 atoms (starting temperature 4000 to 4400 K) at 87 to 97 K/ps, with its pressure corrected to DFT's, to 45% of their starting temperature, and then to 300 K in a few ps. VASP, in r²SCAN+rVV10 without spin, then relaxed each glass's atoms and volume at 0 K. Springs kept the hot anions from pairing. So fast a quench leaves more disorder than a real glass has, and the composition may really crystallise or unmix.", "cell": "Number 3 of 6. One cell's values scatter about the glass's.", "atoms_in_the_cell": {"Ba": 6, "Ge": 4, "O": 66, "Ta": 16, "Ti": 6}, "structure": {"method": "A learned potential's quench, last relaxed in r²SCAN+rVV10 by our DFT code.", "cubic_cell_side_angstrom": 11.145, "positions_angstrom": {"Ba": [[2.92, 4.33, 5.69], [9.11, 3.3, 10.44], [2.61, 8.55, 9.5], [9.98, 0.97, 3.6], [8.65, 0.98, 7.36], [5.26, 8.99, 2.94]], "Ge": [[5.73, 10.11, 8.94], [3.98, 5.2, 9.39], [6.87, 2.17, 1.49], [1.9, 8.31, 5.94]], "O": [[6.64, 3.57, 5.35], [7.79, 1.19, 9.87], [6.86, 7.27, 1.53], [1.24, 10.91, 2.93], [4.93, 9.02, 7.88], [7.85, 8.61, 3.87], [10.77, 1.43, 9.0], [0.68, 6.72, 2.35], [2.68, 9.83, 6.38], [2.22, 0.24, 10.39], [8.44, 1.37, 1.31], [4.58, 10.26, 10.31], [0.36, 5.17, 4.72], [3.25, 1.11, 7.87], [5.92, 0.81, 0.92], [2.36, 1.18, 4.97], [8.81, 4.0, 7.0], [1.26, 8.49, 4.37], [8.99, 6.33, 2.87], [2.34, 5.82, 9.45], [7.27, 5.87, 10.57], [0.2, 9.78, 9.09], [6.45, 3.37, 8.13], [4.42, 6.61, 1.24], [7.61, 5.86, 5.3], [6.93, 3.71, 0.72], [0.46, 4.7, 7.46], [0.8, 7.97, 7.23], [7.12, 9.7, 9.89], [3.29, 5.95, 3.76], [10.83, 2.4, 5.82], [7.47, 0.86, 5.05], [2.23, 4.76, 1.28], [6.95, 2.6, 3.18], [4.32, 2.09, 3.45], [9.7, 7.45, 6.0], [3.77, 3.83, 8.29], [10.49, 10.44, 6.42], [6.27, 5.12, 2.78], [3.16, 7.15, 6.34], [5.87, 0.47, 8.05], [5.23, 5.46, 6.61], [7.61, 9.79, 1.55], [0.76, 9.34, 0.53], [0.41, 7.12, 10.09], [0.63, 3.94, 10.36], [10.18, 9.0, 2.55], [5.9, 7.9, 5.65], [9.33, 4.05, 4.15], [2.67, 8.34, 2.06], [8.15, 9.29, 6.8], [0.15, 1.59, 0.54], [10.66, 4.14, 1.68], [9.35, 8.34, 8.96], [4.79, 4.68, 10.81], [7.46, 6.45, 7.88], [9.73, 10.56, 10.91], [1.27, 2.59, 2.93], [9.72, 5.55, 9.31], [4.71, 6.69, 8.86], [2.81, 2.09, 1.05], [3.65, 11.04, 1.92], [4.92, 11.12, 4.92], [4.75, 2.15, 6.22], [9.15, 7.69, 0.22], [4.63, 1.96, 10.14]], "Ta": [[10.44, 4.11, 6.03], [3.88, 0.61, 0.14], [6.06, 5.58, 0.9], [2.75, 6.39, 2.13], [7.84, 7.91, 5.55], [0.89, 9.09, 2.51], [2.66, 1.27, 2.98], [4.86, 2.22, 8.32], [1.13, 3.22, 0.99], [6.98, 4.83, 6.98], [7.92, 11.01, 11.14], [10.18, 8.87, 7.25], [3.5, 0.35, 6.16], [10.57, 5.44, 3.04], [5.93, 1.75, 4.69], [0.27, 0.28, 10.19]], "Ti": [[4.86, 7.28, 7.03], [0.56, 5.38, 9.23], [8.41, 8.18, 1.96], [7.49, 4.54, 3.95], [8.45, 6.76, 9.53], [10.6, 8.55, 10.55]]}}, "density": {"method": "The volume that VASP's r²SCAN+rVV10 gave after the learned potential's quench.", "known_error": "It was 4% from the measured density (root mean square) in 45 oxide glasses and dense films.", "g_per_cm3": 6.42}, "thermal_conductivity": {"method": "Calculated by the harmonic theory of Allen and Feldman, in r²SCAN+rVV10 without spin, by our plane-wave PAW DFT code. That relaxed the cell's atoms again at its volume, to 0.003 eV/Å, and found its force constants by perturbation theory, at 500 eV and Γ. They were interpolated to 4×4×4 wavevectors, with the long-ranged forces of the Born charges. A mode's diffusivity sums its couplings to the others by the heat flux, and we gave that sum's delta function a Gaussian's standard deviation of 1.1 meV, which is four spacings of the lower half of the modes. The modes have Bose–Einstein statistics, and the structure is frozen at every temperature. Anharmonicity, the long free paths of sound waves, any electrons' heat and a film's interfaces are left out.", "known_error": "It usually reads low, and it failed its check on films. For about 55 bulk oxide glasses at room temperature, it gave a median 0.8 of the measured value, and 0.65 to 1.1 for eight in ten. About a quarter of those were measured as diffusivities, which we multiplied by our own heat capacities. For 19 oxide and nitride films the median was 0.8 too, but that range was 0.5 to 1.6, and it predicted the changes between one laboratory's films no better than assuming none. In–Zn and In–Ga–Zn oxides read 0.45 to 0.75, and no oxide of Hf or Zr could be checked. Other temperatures are nearly unchecked, and the cold values can be much lower still, as Si₃N₄'s was at 100 K.", "at_300_k_w_per_m_k": 0.645, "along_x_y_and_z_at_300_k_w_per_m_k": [0.692, 0.615, 0.629], "by_temperature_w_per_m_k": {"100 K": 0.338, "150 K": 0.455, "200 K": 0.539, "250 K": 0.6, "300 K": 0.645, "400 K": 0.703, "500 K": 0.736, "600 K": 0.757}}, "dielectric_response": {"method": "Perturbation theory in r²SCAN+rVV10 by our DFT code, on a shifted 2×2×2 mesh, with the ions' part from the harmonic modes at Γ. One soft mode can dominate that part in a cell.", "known_error": "These weren't themselves checked against measurements. In 356 oxide cells both constants were a median 2% above those of a method in VASP, whose static constant erred by about 25% against measured oxides. That one was 1.6 to 1.8 times too high for five of nine films with much La or Zr, and only 0.4 to 0.6 of the four highest measured constants, those of Nb₂O₅, SrTa₂O₆, LaLuO₃ and a bismuth borate.", "electronic_dielectric_constant": 4.11, "static_dielectric_constant": 25.0, "mean_born_charges_e": {"Ba": 2.87, "Ge": 3.89, "O": -2.39, "Ta": 5.87, "Ti": 5.13}}, "run_times": ["r²SCAN+rVV10 relaxation, perturbation theory with a field and Allen–Feldman sums in our DFT code (98 atoms): 778 s on 16 vCPUs (AMD EPYC)."]}